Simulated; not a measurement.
{"film": "amorphous In–Ga–Zn oxide (In:Ga:Zn = 3:1:1)", "defect": "an oxygen vacancy", "method": "Plane-wave PAW DFT in VASP 6.6.1, with the potentials In_d, Ga_d_GW, Zn, O and H, at 450 eV, in a periodic amorphous cell of about 72 metal atoms, made self-consistent at the one k-point (¼, ¼, ¼). Each run begins with a rough one in PBEsol, which in a charged cell gives a BRMIX warning, as it starts from neutral atoms. Every run is a single point at a structure that r²SCAN relaxed in our DFT code, in a cell that a learned potential had quenched. A defect's structure is a minimum from a search about one site. It needn't be the lowest there, nor its charge the stable one. The cell has one defect for about 100 O, and a uniform background cancels any charge. Its O are matched to the perfect film's by the least movement, which also names any vacant site, and a distance from the defect is from the nearest of that site and its H. The O K edge is the absorption of X-rays by one O's 1s electron, in the dipole approximation, as the mean of three polarisations. The cell is made self-consistent, without spin, with a whole 1s electron or half of one taken from that O and from the cell, in the meta-GGA r²SCAN or LAK. With that density held, the empty levels are found at four special k-points. A line's energy is its level, plus the cost in total energy of the whole hole in the same functional, plus one constant for each method, which puts crystalline ZnO's highest peak at 537.6 eV, the median of seven published spectra, which span 1.1 eV. Lines are Gaussians, 1 eV wide at half height, and there are no vibrations or excitations of a second electron. Everything is for 528 to 548 eV. The edge is where the cross-section first reaches 0.25 Mb, the mean energy is weighted by it, and a peak is a maximum that stands out by 3% of the highest. An initial-state shift is the depth of r²SCAN's 1s level with no hole, less the mean in the perfect cell. For that, the levels of the half of the atoms that lie furthest from the defect are aligned with the perfect cell's. The O is the hydroxyl's, or at a vacancy the one within 4 Å whose level the vacancy changes most, up or down. It's compared with the O at the same site of the perfect film. A film's spectrum would be the mean over all its O. The initial-state shifts aren't corrected for the charged defect's periodic images or background. In, Ga and Zn count as bonded to O within 2.65, 2.35 and 2.5 Å, and to H within 2.45, 2.2 and 2.25, and H to O within 1.3.", "film's_making": "The film is modelled by 8 cubic, periodic and stoichiometric cells of 168 atoms, with no surface and no hydrogen of their own. A learned potential cooled each from a melt, at 10 K/ps from 1,900 to 700 K, at no pressure. r²SCAN relaxed the cells to zero pressure, though a cube keeps a shear stress of about 1 GPa, and aged them: it put a vacancy (neutral, and +2) or a proton at each O, or a hydride beside each metal atom, relaxed, undid that and relaxed again, and kept any form that was over 0.04 eV lower with no O–O or metal–metal bond. A wider search can still find lower ones. A sputtered or ALD film isn't made so, and its structure may differ.", "known_errors": "At three sites in r²SCAN with a whole hole, a 3×3×3 mesh in place of the four k-points changed the cross-section by 1% on average, and moved the edge and peaks by at most 0.1 eV, though a faint peak can come or go. No larger cell was tried, and no second code has repeated a spectrum.", "lab_check": "Six measured peaks of crystalline β-Ga₂O₃, In₂O₃ and Mg(OH)₂ were compared with our nearest ones. On the scale that we had fixed beforehand, from the highest peaks of ZnO and MgO, r²SCAN's with a whole hole were 1.0 eV off on average, or 30% of the peaks' spacing, which misses our bar of 15%. That matched different peaks of MgO, so after seeing the spectra we set the scale here on ZnO alone. On it the miss is 0.5 eV (15%) with a whole hole in either functional, which is no fresh test. Half a hole does as well on the oxides, but gives no separate first peak in the hydroxide. The heights weren't checked, and we found no measured spectrum of a film like these or of a defect.", "series": "O K edges: oxygen vacancies in amorphous In–Ga–Zn oxide (In:Ga:Zn = 3:1:1)", "cell": {"name": "cell 2, site 106", "atoms_with_no_defect": "In42 Ga14 Zn14 O98", "side_Å": 12.91, "film's_density_g/cm³": 6.27}, "charge": "+2", "metals_about_the_vacant_site_in_the_perfect_film": "In2Zn2", "atoms_within_4_Å_of_the_defect_or_described_below,_by_their_numbers_in_this_cell,_xyz_in_Å": "the vacant site: 0.00 0.00 0.00; Zn 59: 0.43 -1.19 1.81; O 135: 2.03 -0.59 0.73; In 29: 2.07 0.10 -1.26; In 37: -0.95 1.70 1.55; O 126: 0.30 -2.55 0.16; O 106: -2.39 -0.98 -0.27; O 105: 0.69 1.04 -2.38; Zn 63: -1.19 -2.20 -1.05; O 111: 0.79 0.89 2.49; O 113: -1.58 -0.32 2.27; O 145: -2.39 2.13 0.18; O 110: 2.57 2.17 -0.20; O 93: -2.10 1.39 -2.34; Ga 44: -3.19 0.37 -1.24; Ga 51: -2.80 -1.41 1.44; In 31: 2.66 1.37 1.76; O 154: 0.17 3.49 0.83; In 13: -0.74 0.06 -3.53; O 119: -1.03 -1.99 -2.91; O 163: 2.20 -1.75 -2.36; In 17: -1.56 3.47 -1.14; In 5: 2.08 -3.30 -0.73", "O": "atom 105", "is": "the most changed O within 4 Å", "neighbours_(and_how_many_O_each_metal_has)": "In at 2.01 Å (5 O), In at 2.08 Å (6 O), In at 2.16 Å (5 O)", "from_the_defect_Å": 2.69, "in_the_perfect_film": "In at 2.03 Å (6 O), In at 2.06 Å (6 O), In at 2.09 Å (6 O)", "moved_from_there_Å": 0.44, "initial-state_shift_in_r²SCAN_eV": -0.22, "of_which_the_change_from_the_perfect_film_eV": 0.61, "absorption_in_the_perfect_film": {"cross-section_in_Mb_at_every_0.5_eV_from_528_eV": {"r²SCAN, whole hole": "0.00 0.00 0.00 0.00 0.02 0.05 0.12 0.23 0.40 0.62 0.72 0.72 0.67 0.51 0.44 0.48 0.54 0.70 0.88 0.96 1.07 1.04 0.89 0.78 0.73 0.65 0.55 0.46 0.36 0.29 0.27 0.26 0.25 0.23 0.23 0.24 0.26 0.28 0.28 0.30 0.31", "r²SCAN, half a hole": "0.00 0.00 0.01 0.02 0.05 0.10 0.16 0.27 0.44 0.58 0.69 0.78 0.68 0.52 0.47 0.47 0.55 0.72 0.86 1.02 1.17 1.16 1.08 1.06 1.05 0.97 0.82 0.64 0.49 0.41 0.36 0.32 0.29 0.27 0.28 0.30 0.31 0.31 0.32 0.33 0.33", "LAK, whole hole": "0.00 0.00 0.00 0.00 0.02 0.05 0.12 0.22 0.39 0.60 0.69 0.70 0.67 0.52 0.45 0.48 0.53 0.68 0.85 0.94 1.05 1.02 0.87 0.74 0.69 0.63 0.53 0.44 0.35 0.29 0.26 0.26 0.26 0.24 0.23 0.24 0.25 0.28 0.28 0.29 0.30"}, "peaks_in_eV_(and_Mb)": {"r²SCAN, whole hole": "533.5 (0.72), 538.2 (1.08)", "r²SCAN, half a hole": "533.5 (0.78), 538.2 (1.18)", "LAK, whole hole": "533.6 (0.70), 538.2 (1.06)"}, "edge_eV": {"r²SCAN, whole hole": 531.58, "r²SCAN, half a hole": 531.43, "LAK, whole hole": 531.61}, "mean_energy_eV": {"r²SCAN, whole hole": 538.36, "r²SCAN, half a hole": 538.62, "LAK, whole hole": 538.36}}, "absorption_with_the_defect": {"cross-section_in_Mb_at_every_0.5_eV_from_528_eV": {"r²SCAN, whole hole": "0.00 0.00 0.00 0.00 0.03 0.08 0.18 0.34 0.57 0.76 0.79 0.74 0.71 0.62 0.61 0.63 0.63 0.67 0.79 0.81 0.69 0.61 0.56 0.52 0.55 0.58 0.53 0.50 0.45 0.36 0.32 0.32 0.32 0.34 0.36 0.37 0.38 0.35 0.33 0.36 0.37", "r²SCAN, half a hole": "0.00 0.00 0.00 0.02 0.05 0.12 0.23 0.38 0.57 0.72 0.77 0.84 0.79 0.72 0.70 0.67 0.65 0.78 0.96 0.95 0.86 0.78 0.70 0.69 0.72 0.69 0.68 0.65 0.54 0.45 0.41 0.39 0.38 0.40 0.41 0.44 0.42 0.39 0.41 0.41 0.39", "LAK, whole hole": "0.00 0.00 0.00 0.01 0.04 0.11 0.20 0.35 0.56 0.73 0.75 0.72 0.71 0.63 0.60 0.61 0.60 0.64 0.76 0.79 0.67 0.58 0.54 0.51 0.53 0.56 0.53 0.49 0.46 0.37 0.32 0.32 0.33 0.34 0.35 0.36 0.37 0.34 0.31 0.35 0.36"}, "peaks_in_eV_(and_Mb)": {"r²SCAN, whole hole": "532.8 (0.80), 537.3 (0.83), 540.4 (0.58), 546.0 (0.38)", "r²SCAN, half a hole": "533.6 (0.84), 537.2 (0.98), 540.0 (0.72), 545.6 (0.44)", "LAK, whole hole": "532.8 (0.76), 537.3 (0.80), 540.5 (0.56), 545.9 (0.37)"}, "edge_eV": {"r²SCAN, whole hole": 531.25, "r²SCAN, half a hole": 531.09, "LAK, whole hole": 531.18}, "mean_energy_eV": {"r²SCAN, whole hole": 538.39, "r²SCAN, half a hole": 538.55, "LAK, whole hole": 538.36}}, "change_from_the_perfect_film_eV": {"edge": {"r²SCAN, whole hole": -0.32, "r²SCAN, half a hole": -0.34, "LAK, whole hole": -0.43}, "mean energy": {"r²SCAN, whole hole": 0.03, "r²SCAN, half a hole": -0.08, "LAK, whole hole": 0.0}}, "run_times": ["r²SCAN ground state, with core levels and field gradients, in VASP, 2 runs (167 to 168 atoms): 489 to 664 s each on 16 vCPUs (AMD EPYC).", "r²SCAN single point with a core hole, and its absorption at that density, in VASP, 2 runs (167 to 168 atoms): 3,157 to 3,835 s each on 16 vCPUs (AMD EPYC, Intel Xeon).", "r²SCAN single point with half a core hole, and its absorption at that density, in VASP, 2 runs (167 to 168 atoms): 1,481 to 1,957 s each on 16 vCPUs (AMD EPYC, Intel Xeon).", "LAK single point with a core hole, and its absorption at that density, in VASP, 2 runs (167 to 168 atoms): 2,014 to 2,895 s each on 16 vCPUs (AMD EPYC, Intel Xeon).", "LAK ground state, with core levels and field gradients, in VASP, 2 runs (167 to 168 atoms): 508 to 1,365 s each on 16 vCPUs (AMD EPYC)."]}